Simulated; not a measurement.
{"formula": "LaZrNi2", "space_group": "P4/mmm", "property": "plasma frequency and Fermi velocity", "method": {"name": "r²SCAN", "program": "The DFT code and BoltzTraP2 26.3.1", "known_error": "In our tests on 28 metals, its plasma frequencies missed the measured ones by 13% in the median and were mostly too high, most of all in the magnets Fe and FeSn, at 1.7 and 2.6 times the measured."}, "notes": ["BoltzTraP2 interpolated the bands from 252 irreducible k-points. The sums over the Fermi surface are at 300 K, without spin–orbit coupling. The plasma frequency is Drude's, unscreened. All electrons are taken to have one mean free path λ, which isn't calculated. Correlations that make electrons heavier are left out."], "structure": {"cell": {"a": 3.277, "c": 7.079}, "sites": [["La", "1a", 0, 0, 0], ["Zr", "1b", 0, 0, 0.5], ["Ni", "2h", 0.5, 0.5, 0.3099]], "relaxed_in": "r²SCAN", "starting_structure": "a calculated one from the Alexandria database"}, "values": {"plasma_frequency_eV": 4.92, "rms_fermi_velocity_1e5_m_per_s": 4.4, "resistivity_times_mean_free_path_1e-16_ohm_m2": 9.69, "lowest_plasma_frequency_eV": 3.88, "highest_plasma_frequency_eV": 5.36, "resistivity_times_mean_free_path_along_best_axis_1e-16_ohm_m2": 8.38, "resistivity_times_mean_free_path_along_worst_axis_1e-16_ohm_m2": 14.1}, "ground_state": {"method": "r²SCAN", "program": "dft", "energy_above_hull_meV_per_atom": 84, "magnetic_order": "none"}, "notes_on_the_results": {"notes": ["The plasma frequency is 5.36 eV in the ab plane and 3.88 along c, with a root mean square of 4.92. On their own k-mesh, these sums have 0.91 states per eV and atom at the Fermi level.", "The resistivity times λ is 8.38 × 10⁻¹⁶ Ω m² in the ab plane and 14.1 along c, with a harmonic mean of 9.69."]}, "run_times": {"this_property": ["r²SCAN single point with band energies, 3 runs (4 atoms, 576 k-points): from 10 s (bands at 105 k-points) to 22 s (bands at 320 k-points) on 4 vCPUs (Intel Xeon), summing to 53 s.", "BoltzTraP2, band interpolation and Boltzmann transport, 2 runs (4 atoms, 4 bands): 5 s (105 irreducible k-points) and 7 s (252 irreducible k-points) on 4 vCPUs (AMD EPYC).", "Together these used 4.3 vCPU-minutes."]}}